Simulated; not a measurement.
{"material": "amorphous SiO₂/largely crystalline HfO₂ with an oxide layer of 50% In and 50% Sc", "family": "dipole layers between amorphous silica and largely crystalline hafnia", "design": {"dopant": "In", "codopant": "Sc", "share": 50}, "added_cations_1e14_per_cm2": {"In": 3.63, "Sc": 3.63}, "method": "Learned potentials made this structure. NEP89 quenched the two films, and PET-MAD relaxed them, and then, with every mass set to 25 u, melted the middle of the stack at 5000 K, held it at 3200 K for 4.5 ps, cooled it to 1400 K in 9 ps and then to 100 K, and relaxed it. r²SCAN at 500 eV (PAW, Γ point, dipole correction) then relaxed it for up to 12 steps, towards 0.12 eV/Å. Atoms tagged 0 stayed where the potentials put them, and those tagged 2 moved as one body. The undoped stacks' and crystalline oxides' values were calculated beforehand in the DFT code, with the same PAW files. A threshold shift is the vacuum step of a blank, which is the same stack with a layer of HfO₂, less this stack's.", "check_against_measurements": "This method missed its check: for six elements, differences between mean shifts were 0.32 V off, where 0.25 was allowed and predicting no change gives 0.44. That supports a large change's direction, and not its size. The other quantities are unchecked. No measured shift was compared for In. Measured with Sc alone, in other stacks: −0.05 V for a whole film of its oxide, with fixed charge taken out (Adachi et al., ECS Transactions 11(4), 157, 2007).", "limits": "There is no silicon channel, gate metal or fixed charge, and the layer was put at the interface by hand. The potentials have no explicit long-range electrostatics. PET-MAD's energies favour large dipoles more than r²SCAN's do, so it probably exaggerates differences between layers. The slab's free faces can set its gap. The melt's height is fixed by an assumed volume for each oxide, which the added thickness mostly repeats.", "note": "This is one small glass. Its step scatters from glass to glass by 0.6 to 1.2 V, depending on the layer, so only the mean of many is a prediction. A state's shares are as the DFT code divides it among the atoms, and another division would give other shares.", "zero_of_the_shifts": "The blank only adds HfO₂ to HfO₂, which should shift nothing, yet its vacuum step lies 0.26 ± 0.05 V from that of the stack with no layer, for an unknown cause. So the zero of these shifts is unsure by about that much, and those from the blank were mostly more negative than the measured ones. This layer's mean shift is negative from the blank and positive from the stack with no layer, so the calculation doesn't show which way it moves a threshold.", "threshold_shift_of_all_cells_V": {"mean": -0.08, "standard_error": 0.066, "cells": 127, "mean_from_the_stack_with_no_layer": 0.192}, "r2SCAN": {"vacuum_step_hafnia_less_silica_eV": -1.939, "slab_gap_eV": 3.635, "highest_filled_state_shares": {"O": 0.94, "Si": 0.0, "Hf": 0.04, "In": 0.02, "Sc": 0.0}, "lowest_empty_state_shares": {"O": 0.55, "Si": 0.0, "Hf": 0.31, "In": 0.11, "Sc": 0.02}, "threshold_shift_V": 0.849, "largest_force_left_eV_per_angstrom": 0.077, "dopants": {"In": {"effective_coordination_number": 4.44, "oxygen_bond_angstrom": 2.096, "share_of_its_oxygens_on_Si": 0.35, "share_of_its_oxygens_on_Hf": 0.65}, "Sc": {"effective_coordination_number": 5.55, "oxygen_bond_angstrom": 2.144, "share_of_its_oxygens_on_Si": 0.11, "share_of_its_oxygens_on_Hf": 0.89}}, "Si_O_Si_bridges": 42, "oxygens_on_one_Si": 12, "O_O_bonds": 0}, "structure_from_the_learned_potentials": {"cell_angstrom": [10.5, 10.5, 29.0], "elements": "O O O Si O O Si Si O O O O O O Si O O Si Si O O O Si O O Si Si Si Si O O O Si Si O O O O O O O O O Si O Si O O O O O O Si Si Si O Si O Si O Si O O Si O Si Si O O O O O O O Hf Hf O O O Hf O O O Hf O Hf Hf O O O O Hf O Hf O O Hf O Hf O Hf O O Hf O Hf O O O O O O Hf O O O O Hf Hf Hf O O O O O Hf O Hf O O O Hf Hf Hf O O Hf O Hf O O O O O In Sc O In O O O In O Sc O Sc Sc O In O O O O O", "tags": "01010100010011000111100111110000001010000111001100110011100000001111001121211112211112222111111121111222212212222111221122211112121121122122112111111111111111111111", "positions_angstrom": [[1.491, 1.993, 8.825], [2.543, 3.884, 10.598], [9.067, 2.102, 5.319], [6.026, 7.924, 11.299], [9.126, 8.83, 7.477], [5.108, 3.971, 11.917], [10.117, 4.784, 8.201], [3.852, 3.66, 6.488], [1.049, 8.034, 7.543], [5.382, 8.484, 9.914], [8.272, 7.332, 5.476], [5.706, 0.946, 8.046], [7.258, 2.186, 9.733], [0.358, 10.106, 9.132], [5.2, 6.271, 7.103], [8.322, 10.027, 5.281], [3.523, 3.583, 8.048], [0.595, 1.036, 9.85], [3.876, 3.106, 11.462], [7.436, 7.098, 11.017], [9.042, 9.028, 11.701], [2.605, 4.09, 5.576], [10.39, 8.672, 8.479], [1.38, 0.927, 11.286], [5.046, 8.571, 16.122], [8.352, 2.238, 10.944], [7.771, 10.012, 11.439], [4.929, 10.201, 16.298], [1.323, 4.971, 5.95], [8.034, 4.657, 5.673], [4.728, 7.453, 6.097], [4.507, 6.543, 8.55], [7.152, 0.854, 8.797], [3.943, 8.838, 6.393], [2.914, 7.776, 10.369], [4.949, 4.838, 6.398], [10.358, 4.704, 9.779], [9.481, 3.463, 7.497], [6.614, 1.457, 5.6], [8.233, 0.871, 7.578], [0.058, 4.29, 5.211], [7.52, 10.135, 9.809], [2.23, 6.054, 12.226], [4.033, 7.948, 9.21], [1.112, 4.947, 7.578], [1.286, 8.006, 5.931], [9.749, 1.841, 10.206], [3.995, 2.101, 10.156], [4.82, 10.1, 5.966], [6.773, 6.34, 7.364], [8.322, 3.591, 11.772], [9.88, 7.696, 9.677], [9.26, 3.594, 5.88], [5.319, 1.043, 6.456], [2.817, 2.848, 9.274], [4.821, 7.121, 12.065], [1.614, 1.806, 12.641], [9.29, 6.03, 7.561], [9.034, 8.709, 5.852], [0.013, 8.662, 5.203], [8.076, 6.075, 6.48], [2.578, 8.879, 5.542], [1.52, 6.485, 5.453], [8.101, 0.973, 5.955], [6.484, 9.274, 12.107], [3.155, 7.375, 11.967], [9.066, 7.498, 11.09], [9.884, 6.396, 11.931], [3.565, 8.89, 7.972], [4.25, 2.17, 6.06], [1.334, 0.964, 14.018], [8.009, 1.003, 11.998], [6.868, 5.404, 23.091], [4.692, 4.724, 17.689], [4.155, 5.641, 23.191], [4.686, 8.995, 19.494], [2.51, 6.082, 17.814], [3.442, 9.718, 21.026], [0.347, 7.143, 19.659], [4.272, 1.738, 23.23], [8.179, 0.289, 23.233], [3.928, 5.366, 15.272], [2.429, 3.31, 15.945], [8.8, 7.836, 19.563], [4.83, 7.103, 18.727], [6.937, 7.331, 22.404], [1.373, 3.597, 21.622], [5.234, 7.354, 23.624], [10.453, 3.521, 23.21], [8.56, 6.037, 18.563], [0.581, 1.461, 17.308], [0.688, 4.923, 11.568], [1.079, 0.259, 19.581], [2.25, 0.452, 17.963], [8.368, 1.296, 20.793], [2.774, 8.602, 12.936], [9.53, 9.111, 23.026], [9.826, 8.964, 18.243], [3.553, 5.588, 19.534], [0.135, 6.22, 16.96], [7.442, 1.972, 16.069], [7.996, 8.089, 23.797], [8.282, 6.214, 21.26], [9.146, 5.14, 22.784], [5.663, 1.987, 21.797], [5.25, 1.837, 19.022], [2.686, 2.147, 22.149], [4.866, 5.428, 21.376], [5.658, 2.367, 17.191], [2.301, 5.053, 22.628], [2.95, 0.03, 23.39], [8.455, 9.044, 21.315], [6.357, 3.909, 21.642], [0.002, 4.359, 15.269], [6.049, 3.058, 14.763], [8.013, 3.886, 16.701], [10.229, 6.8, 23.27], [4.145, 8.967, 22.86], [8.861, 5.449, 15.805], [4.281, 6.733, 16.696], [4.603, 3.688, 23.705], [5.463, 0.048, 23.35], [7.99, 3.328, 22.689], [3.327, 1.861, 18.948], [2.778, 8.973, 18.427], [9.765, 1.493, 19.167], [2.852, 7.039, 20.525], [9.357, 1.832, 22.567], [9.777, 3.381, 19.031], [0.178, 0.383, 23.178], [7.97, 5.389, 14.149], [4.417, 3.56, 15.954], [6.799, 0.148, 21.725], [1.156, 7.897, 17.721], [2.004, 4.325, 19.835], [2.849, 7.381, 23.086], [1.659, 0.251, 21.657], [9.192, 1.445, 15.271], [1.265, 6.858, 21.879], [5.77, 8.802, 21.457], [0.317, 1.905, 21.126], [0.006, 5.126, 21.235], [0.807, 8.827, 21.993], [5.91, 0.222, 19.918], [6.815, 4.977, 18.124], [9.613, 10.197, 16.509], [3.515, 0.272, 15.766], [7.126, 8.328, 16.743], [4.744, 10.433, 17.918], [6.375, 0.195, 15.798], [6.54, 6.337, 16.519], [6.805, 4.133, 13.048], [1.079, 9.594, 16.441], [0.537, 2.381, 15.399], [6.301, 3.614, 19.677], [1.73, 5.355, 15.866], [0.008, 5.184, 19.044], [8.805, 8.582, 15.723], [2.244, 9.413, 14.673], [8.359, 1.012, 17.746], [3.188, 2.298, 12.697], [7.03, 8.49, 18.826], [0.742, 3.199, 12.685], [2.42, 7.478, 15.855]]}, "structure_after_r2SCAN": {"cell_angstrom": [10.5, 10.5, 29.0], "elements": "O O O Si O O Si Si O O O O O O Si O O Si Si O O O Si O O Si Si Si Si O O O Si Si O O O O O O O O O Si O Si O O O O O O Si Si Si O Si O Si O Si O O Si O Si Si O O O O O O O Hf Hf O O O Hf O O O Hf O Hf Hf O O O O Hf O Hf O O Hf O Hf O Hf O O Hf O Hf O O O O O O Hf O O O O Hf Hf Hf O O O O O Hf O Hf O O O Hf Hf Hf O O Hf O Hf O O O O O In Sc O In O O O In O Sc O Sc Sc O In O O O O O", "tags": "01010100010011000111100111110000001010000111001100110011100000001111001121211112211112222111111121111222212212222111221122211112121121122122112111111111111111111111", "positions_angstrom": [[1.491, 1.993, 8.825], [2.48, 3.929, 10.55], [9.067, 2.102, 5.319], [5.956, 7.963, 11.302], [9.126, 8.83, 7.477], [5.06, 4.202, 11.618], [10.117, 4.784, 8.201], [3.852, 3.66, 6.488], [1.049, 8.034, 7.543], [5.26, 8.539, 9.957], [8.272, 7.332, 5.476], [5.706, 0.946, 8.046], [7.294, 2.201, 9.71], [0.369, 10.103, 9.11], [5.2, 6.271, 7.103], [8.322, 10.027, 5.281], [3.523, 3.583, 8.048], [0.61, 1.024, 9.82], [3.87, 3.227, 11.354], [7.373, 7.152, 10.972], [8.983, 9.074, 11.718], [2.605, 4.09, 5.576], [10.39, 8.672, 8.479], [1.51, 0.918, 11.181], [4.967, 8.848, 15.542], [8.362, 2.253, 10.942], [7.707, 10.047, 11.453], [4.923, 10.48, 15.734], [1.323, 4.971, 5.95], [8.034, 4.657, 5.673], [4.728, 7.453, 6.097], [4.507, 6.543, 8.55], [7.152, 0.854, 8.797], [3.943, 8.838, 6.393], [2.834, 7.556, 10.269], [4.949, 4.838, 6.398], [10.33, 4.726, 9.785], [9.481, 3.463, 7.497], [6.614, 1.457, 5.6], [8.233, 0.871, 7.578], [0.058, 4.29, 5.211], [7.468, 10.136, 9.822], [2.146, 6.076, 12.348], [3.982, 7.918, 9.192], [1.112, 4.947, 7.578], [1.286, 8.006, 5.931], [9.774, 1.796, 10.265], [3.973, 2.144, 10.124], [4.82, 10.1, 5.966], [6.773, 6.34, 7.364], [8.382, 3.641, 11.724], [9.847, 7.734, 9.684], [9.26, 3.594, 5.88], [5.319, 1.043, 6.456], [2.786, 2.869, 9.25], [4.771, 7.111, 12.054], [1.697, 1.838, 12.493], [9.29, 6.03, 7.561], [9.034, 8.709, 5.852], [0.013, 8.662, 5.203], [8.076, 6.075, 6.48], [2.578, 8.879, 5.542], [1.52, 6.485, 5.453], [8.101, 0.973, 5.955], [6.423, 9.299, 12.125], [3.101, 7.344, 11.886], [9.007, 7.561, 11.076], [9.847, 6.47, 11.909], [3.565, 8.89, 7.972], [4.25, 2.17, 6.06], [1.29, 1.022, 13.818], [7.936, 1.045, 11.991], [6.821, 5.641, 22.488], [4.64, 4.931, 17.14], [4.109, 5.878, 22.588], [4.668, 9.238, 18.892], [2.51, 6.357, 17.239], [3.4, 9.96, 20.428], [0.271, 7.378, 19.091], [4.226, 1.975, 22.627], [8.133, 0.526, 22.63], [3.911, 5.577, 14.736], [2.278, 3.64, 15.404], [8.724, 8.093, 18.952], [4.798, 7.33, 18.179], [6.89, 7.568, 21.801], [1.327, 3.834, 21.018], [5.187, 7.591, 23.021], [10.407, 3.758, 22.607], [8.519, 6.315, 17.882], [0.505, 1.704, 16.74], [0.586, 4.96, 11.591], [1.051, 0.492, 18.991], [2.186, 0.714, 17.374], [8.323, 1.533, 20.198], [2.73, 8.738, 12.569], [9.483, 9.348, 22.423], [9.763, 9.244, 17.7], [3.507, 5.813, 18.934], [0.165, 6.455, 16.413], [7.404, 2.264, 15.484], [7.949, 8.326, 23.194], [8.236, 6.451, 20.657], [9.099, 5.378, 22.181], [5.616, 2.224, 21.194], [5.22, 2.077, 18.45], [2.64, 2.384, 21.546], [4.819, 5.665, 20.773], [5.653, 2.615, 16.634], [2.255, 5.29, 22.025], [2.904, 0.267, 22.787], [8.408, 9.281, 20.712], [6.311, 4.146, 21.039], [-0.071, 4.809, 14.507], [5.991, 3.334, 14.267], [8.04, 4.201, 16.044], [10.182, 7.038, 22.667], [4.098, 9.204, 22.257], [8.85, 5.892, 15.269], [4.266, 6.972, 16.142], [4.556, 3.925, 23.102], [5.417, 0.285, 22.747], [7.944, 3.565, 22.086], [3.303, 2.13, 18.32], [2.789, 9.238, 17.842], [9.717, 1.738, 18.558], [2.77, 7.257, 19.916], [9.31, 2.07, 21.964], [9.667, 3.631, 18.435], [0.131, 0.62, 22.575], [7.817, 5.915, 13.679], [4.3, 3.767, 15.429], [6.753, 0.385, 21.122], [1.144, 8.125, 17.237], [1.931, 4.569, 19.227], [2.802, 7.618, 22.483], [1.612, 0.488, 21.054], [9.145, 1.701, 14.713], [1.219, 7.095, 21.276], [5.724, 9.039, 20.854], [0.27, 2.152, 20.515], [-0.056, 5.348, 20.63], [0.761, 9.064, 21.39], [5.869, 0.468, 19.343], [6.789, 5.181, 17.501], [9.581, 10.42, 15.918], [3.514, 0.591, 15.242], [7.049, 8.608, 16.132], [4.773, 10.689, 17.347], [6.383, 0.426, 15.217], [6.42, 6.621, 15.989], [6.757, 4.545, 12.673], [1.032, 9.805, 15.99], [0.391, 2.754, 14.832], [6.289, 3.854, 19.083], [1.71, 5.688, 15.152], [-0.043, 5.405, 18.46], [8.829, 8.65, 15.224], [2.243, 9.62, 14.274], [8.311, 1.258, 17.153], [3.235, 2.432, 12.634], [6.966, 8.764, 18.218], [0.73, 3.158, 12.599], [2.4, 7.731, 15.314]]}, "run_times": ["melt and quench of 2 cells with the learned potential PET-MAD, 64 runs (164 atoms): 2,557 to 7,213 s each on 4 vCPUs (AMD EPYC, Intel Xeon).", "r²SCAN relaxation, 128 runs (164 atoms): 101 to 719 s each on 16 vCPUs (AMD EPYC, Intel Xeon).", "HSE06 single point, 4 runs (164 atoms): 594 to 761 s each on 16 vCPUs (AMD EPYC, Intel Xeon)."]}